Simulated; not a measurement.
{"formula": "Fr3KPo2", "space_group": "P-4m2", "property": "Bader charges", "method": {"name": "r²SCAN+rVV10, with Bader's analysis of the density", "program": "our DFT code", "known_error": "In our tests on over 100 crystals, our DFT code's and VASP's mean charges of an element differed by 0.01 e in the median, and by about 0.3 e at most, in perchlorates, where our DFT code's match a calculation with all the electrons."}, "notes": ["A Bader charge is not an oxidation state: in a salt it's usually smaller, and in an alloy it also counts how the atoms share the space.", "Our own script averages the atoms' charges, and gives any maximum of the density on a bond between two like atoms of a non-metal or metalloid to those atoms.", "The values leave out spin–orbit coupling.", "The remaining notes are on the crystal's structure and ground state.", "Nearly all the compounds of Fr and Po from which the hull is built are copies of like elements' compounds, so a missing competing phase is likelier than usual.", "Without spin–orbit coupling, the gap in r²SCAN+rVV10 of a compound of Pb, Bi or Po can be far wider than the real one, as it is in PbTe and Bi₂Te₃.", "With spin–orbit coupling a gap in r²SCAN+rVV10 is usually too narrow, so it needn't be nearer the real one than the gap without."], "values": {"mean_charges_e": {"Fr": 0.7, "K": 0.8, "Po": -1.45}, "mean_basin_volumes_Å3": {"Fr": 49.6, "K": 28.1, "Po": 73.6}}, "structure": {"cell": {"a": 6.369, "c": 8.992}, "sites": [["Fr", "1a", 0, 0, 0], ["Fr", "1b", 0.5, 0.5, 0], ["Fr", "1c", 0.5, 0.5, 0.5], ["K", "1d", 0, 0, 0.5], ["Po", "2g", 0, 0.5, 0.2625]], "relaxed_in": "r²SCAN+rVV10", "starting_structure": "a guess, made by putting other elements into another crystal's structure, with its cell estimated from like compounds, by learned potentials and a fit to DFT's volumes"}, "ground_state": {"method": "r²SCAN+rVV10", "program": "our DFT code", "energy_above_hull_meV_per_atom": 68, "magnetic_order": "none"}, "notes_on_the_results": {"notes": ["The basins leave out 11% of the cell, where the density is under 0.001 electrons per bohr³."]}, "run_times": {"this_property": ["Our DFT code, r²SCAN+rVV10 single point with Bader charges (6 atoms, 96 k-points): 47 s on 4 vCPUs (Intel Xeon)."]}}